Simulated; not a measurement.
{"formula": "Ni6Pt2Sb", "space_group": "P-1", "property": "plasma frequency and Fermi velocity", "method": {"name": "r²SCAN", "program": "The DFT code and BoltzTraP2 26.3.1", "known_error": "In our tests on 28 metals, its plasma frequencies missed the measured ones by 13% in the median and were mostly too high, most of all in the magnets Fe and FeSn, at 1.7 and 2.6 times the measured."}, "notes": ["BoltzTraP2 interpolated the bands from 7202 irreducible k-points. The sums over the Fermi surface are at 300 K, without spin–orbit coupling. The plasma frequency is Drude's, unscreened. All electrons are taken to have one mean free path λ, which isn't calculated. Correlations that make electrons heavier are left out.", "These are the figures of the magnetic order that is given, and can change much with that order.", "The remaining notes are on the crystal's structure and ground state.", "r²SCAN can give a metal moments that are too large, or that the real one lacks, and can choose the wrong order."], "structure": {"cell": {"a": 4.489, "b": 4.51, "c": 6.946, "alpha": 72.16, "beta": 71.28, "gamma": 60.2}, "sites": [["Ni", "2i", 0.0999, 0.7823, 0.6653], ["Ni", "2i", 0.3296, 0.3281, 0.0009], ["Ni", "2i", 0.4464, 0.1124, 0.6641], ["Pt", "2i", 0.2415, 0.544, 0.3357], ["Sb", "1a", 0, 0, 0]], "relaxed_in": "r²SCAN", "starting_structure": "a calculated one from the Alexandria database"}, "values": {"plasma_frequency_eV": 4.26, "rms_fermi_velocity_1e5_m_per_s": 2.98, "resistivity_times_mean_free_path_1e-16_ohm_m2": 9.87, "lowest_plasma_frequency_eV": 3.71, "highest_plasma_frequency_eV": 4.59, "resistivity_times_mean_free_path_along_best_axis_1e-16_ohm_m2": 8.62, "resistivity_times_mean_free_path_along_worst_axis_1e-16_ohm_m2": 12.5, "spin_polarisation_of_current_percent": 36}, "ground_state": {"method": "r²SCAN", "program": "dft", "energy_above_hull_meV_per_atom": 70, "magnetic_order": "ferromagnetic"}, "notes_on_the_results": {"notes": ["The plasma frequency is 4.59 eV at 19° from [1−10], 4.42 at 18° from [110] and 3.71 at 6° from [10−1], with a root mean square of 4.26.", "The resistivity times λ is 8.62 × 10⁻¹⁶ Ω m² at 8° from [1−10], 9.25 at 10° from [110] and 12.5 at 13° from the normal to the ab plane, with a harmonic mean of 9.87.", "The mean plasma frequency is 3.52 eV for the majority spin and 2.40 eV for the minority spin, which add in squares. In these sums the two spins have 0.22 and 0.76 states per eV and atom, with root-mean-square velocities of 5.19 and 1.91 × 10⁵ m/s. With one relaxation time, the current's spin polarisation is 36%, in favour of the majority spin."]}, "run_times": {"this_property": ["r²SCAN single point with band energies, 27 runs (9 atoms, 864 k-points, spin-polarised): from 40 s (bands at 444 k-points) to 3.6 min (bands at 481 k-points) on 16 vCPUs, summing to 54 min.", "BoltzTraP2, band interpolation and Boltzmann transport, 3 runs (9 atoms): from 16 s (16 bands, 331 irreducible k-points) to 59 s (17 bands, 2,664 irreducible k-points) on 4 vCPUs (AMD EPYC), summing to 94 s.", "BoltzTraP2, band interpolation and Boltzmann transport (9 atoms, 17 bands, 7,202 irreducible k-points): 3.2 min on 32 vCPUs (AMD EPYC).", "Together these used 16 vCPU-hours."]}}